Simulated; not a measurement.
{"formula": "Rb2GeTeS2", "space_group": "C2/m", "property": "relaxed structure and formation energy", "method": {"name": "r²SCAN+rVV10", "program": "dft"}, "notes": ["The values with spin–orbit coupling rest on a further run, with no atom moved. All the others leave it out.", "The hull is built from a list of measured and predicted phases of these elements, in the same method. Most of those were relaxed by a learned potential and then loosely by DFT, which in a few left the potential's cell as it was.", "A label such as Rb1 counts that element's sites, in the structure's order.", "The formation energy is relative to bcc Rb, diamond Ge, trigonal Te and orthorhombic S₈.", "Our list of phases has no other structure of this formula, so none was compared.", "The gap in r²SCAN+rVV10 is typically 20 to 30% too narrow, by our tests."], "structure": {"cell": {"a": 13.689, "b": 7.109, "c": 10.054, "beta": 125.42}, "sites": [["Rb", "4i", 0.0725, 0, 0.3619], ["Rb", "4i", 0.2701, 0, 0.1462], ["Ge", "4i", 0.3832, 0, 0.8198], ["Te", "4i", 0.4012, 0, 0.5838], ["S", "4g", 0, 0.262, 0], ["S", "4i", 0.2082, 0, 0.7732]], "relaxed_in": "r²SCAN+rVV10", "before_relaxation": {"source": "a calculated one from the Open Quantum Materials Database", "space_group": "P-1", "cell": {"a": 7.302, "b": 7.809, "c": 8.991, "alpha": 75.57, "beta": 70.39, "gamma": 64.15}, "sites": [["Rb", "2i", 0.1006, 0.2244, 0.1231], ["Rb", "2i", 0.2924, 0.5883, 0.3473], ["Ge", "2i", 0.3688, 0.0576, 0.6741], ["Te", "2i", 0.3766, 0.7936, 0.9104], ["S", "2i", 0.1853, 0.3561, 0.7169], ["S", "2i", 0.2889, 0.9843, 0.4737]]}}, "values": {"formation_energy_eV_per_atom": -0.997, "energy_above_hull_meV_per_atom": 10, "cohesive_energy_eV_per_atom": 3.39, "band_gap_eV": 1.71, "gap_is_direct": false, "least_direct_gap_eV": 1.92, "density_g_per_cm3": 3.63, "volume_Å3_per_atom": 33.22, "magnetic_order": "none", "formation_energy_with_spin_orbit_eV_per_atom": -0.995, "band_gap_with_spin_orbit_eV": 1.66, "least_direct_gap_with_spin_orbit_eV": 1.79, "dimensions_of_bonding": 3, "is_polar": false, "nearest_neighbours_Å": {"Ge–S": 2.16, "Ge–Te": 2.52, "Rb–S": 3.25}, "neighbours": {"Rb1": "4 S (1 at 3.25, 1 at 3.41 and 2 at 3.68 Å) and 3 Te (2 at 3.58 and 1 at 3.69 Å) [distorted RbS₄Te₃ pentagonal bipyramid]", "Rb2": "5 S (1 at 3.33, 2 at 3.61 and 2 at 3.62 Å) and 2 Te at 3.66 and 3.67 Å", "Ge": "3 S (1 at 2.16 and 2 at 2.31 Å) and 1 Te at 2.52 Å [GeS₃Te tetrahedron, angles 94 to 120°]", "Te": "1 Ge at 2.52 Å and 5 Rb at 3.58 to 3.69 Å", "S1": "2 Ge at 2.31 Å (86° apart) and 4 Rb (2 at 3.61 and 2 at 3.68 Å)", "S2": "1 Ge at 2.16 Å and 5 Rb at 3.25 to 3.62 Å"}, "shortest_distances_of_other_pairs_Å": {"Ge–Ge": 3.15}, "lowest_mixture_of_other_formulas": [{"formula": "Rb2GeS3", "space_group": "C2/m", "share_of_atoms": 0.667, "formation_energy_eV_per_atom": -1.125, "structure_is_from": "the Materials Project"}, {"formula": "Rb3GeTe3", "space_group": "C2/c", "share_of_atoms": 0.156, "formation_energy_eV_per_atom": -0.963, "structure_is_by_analogy": true}, {"formula": "Rb2GeTe4", "space_group": "P2_1/c", "share_of_atoms": 0.156, "formation_energy_eV_per_atom": -0.678, "structure_is_by_analogy": true}, {"formula": "GeTe", "space_group": "R-3m", "share_of_atoms": 0.022, "formation_energy_eV_per_atom": -0.069, "structure_is_from": "Alexandria"}], "energy_above_that_mixture_meV_per_atom": 10}, "notes_on_the_results": {"notes": ["DFT reaches this structure both by itself and after a learned potential has taken the relaxation's first steps. No distortion of lower symmetry was looked for, except any that an order of spins or orbitals brings, so the crystal may be unstable against one.", "The crystal's relaxation began in space group P-1 with 12 atoms in the primitive cell, and ended within 0.03 Å of the higher symmetry of space group C2/m.", "Through its 1 Te and 3 S, Ge shares an edge with 1 Ge. That count leaves out Rb.", "No moments survive from a start with parallel spins.", "The band gap is indirect, from the zone-boundary point k = (1, 0, 0) to the zone-boundary point k = (1, 0, −0.5). The least direct gap lies at a point near k = (0.97, 0, −0.39). Here k is in the reciprocal axes of the conventional cell."], "on_the_method": {"known_error": "On compounds with a large volume per atom in our tests, it missed measured formation enthalpies by 0.06 eV per atom and volumes by 1.7% on average. Its competing phases and elements may have used any of our builds. Put on one zero, their energies agreed within 0.13 meV per atom in nine of ten, but about one magnetic run in fifty ended in another state."}}, "run_times": {"relaxation_and_ground_state": ["The learned potential PET-MAD, first guess at the structure, which DFT may not use (12 atoms): 14 s on 4 vCPUs (AMD EPYC).", "r²SCAN+rVV10 single point, 2 runs (12 atoms, 36 k-points, spin-polarised): 15 to 16 s each on 16 vCPUs (Intel Xeon).", "r²SCAN+rVV10 single point (12 atoms, 18 k-points): 9 s on 4 vCPUs (Intel Xeon).", "r²SCAN+rVV10 relaxation, 5 runs (12 atoms): from 8 s (18 k-points, 6 steps) to 19 s (120 k-points, 2 steps) on 16 vCPUs (Intel Xeon), summing to 63 s.", "r²SCAN+rVV10 single point with band energies, 3 runs (12 atoms, 36 k-points): from 6 s (bands at 45 k-points) to 18 s (bands at 121 k-points) on 16 vCPUs, summing to 38 s.", "r²SCAN+rVV10+SOC single point with band energies (12 atoms, 18 k-points, bands at 15 k-points): 19 s on 16 vCPUs (Intel Xeon).", "Together these used 42 vCPU-minutes."]}}